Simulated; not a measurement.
{"formula": "Mg4Au2Sn", "space_group": "R-3m", "property": "plasma frequency and Fermi velocity", "method": {"name": "r²SCAN", "program": "The DFT code and BoltzTraP2 26.3.1", "known_error": "In our tests on 28 metals, its plasma frequencies missed the measured ones by 13% in the median and were mostly too high, most of all in the magnets Fe and FeSn, at 1.7 and 2.6 times the measured."}, "notes": ["BoltzTraP2 interpolated the bands from 396 irreducible k-points. The sums over the Fermi surface are at 300 K, without spin–orbit coupling. The plasma frequency is Drude's, unscreened. All electrons are taken to have one mean free path λ, which isn't calculated. Correlations that make electrons heavier are left out."], "structure": {"cell": {"a": 4.632, "c": 23.598}, "sites": [["Mg", "6c", 0, 0, 0.1308], ["Mg", "6c", 0, 0, 0.3889], ["Au", "6c", 0, 0, 0.2446], ["Sn", "3a", 0, 0, 0]], "relaxed_in": "r²SCAN", "starting_structure": "a calculated one from the Alexandria database"}, "values": {"plasma_frequency_eV": 5.44, "rms_fermi_velocity_1e5_m_per_s": 8.51, "resistivity_times_mean_free_path_1e-16_ohm_m2": 15.0, "lowest_plasma_frequency_eV": 5.0, "highest_plasma_frequency_eV": 5.64, "resistivity_times_mean_free_path_along_best_axis_1e-16_ohm_m2": 13.9, "resistivity_times_mean_free_path_along_worst_axis_1e-16_ohm_m2": 18.0}, "ground_state": {"method": "r²SCAN", "program": "dft", "energy_above_hull_meV_per_atom": 80, "magnetic_order": "none"}, "notes_on_the_results": {"notes": ["The plasma frequency is 5.64 eV in the ab plane and 5.00 along c, with a root mean square of 5.44. On their own k-mesh, these sums have 0.33 states per eV and atom at the Fermi level.", "The resistivity times λ is 13.9 × 10⁻¹⁶ Ω m² in the ab plane and 18.0 along c, with a harmonic mean of 15.0."]}, "run_times": {"this_property": ["r²SCAN single point with band energies, 2 runs (7 atoms, 338 k-points): 15 s (bands at 58 k-points) and 21 s (bands at 144 k-points) on 4 vCPUs (AMD EPYC).", "r²SCAN single point with band energies, 3 runs (7 atoms, 338 k-points): from 11 s to 15 s (both of those: bands at 320 k-points) on 16 vCPUs (AMD EPYC), summing to 38 s.", "BoltzTraP2, band interpolation and Boltzmann transport, 3 runs (7 atoms, 6 bands): from 12 s (58 irreducible k-points) to 18 s (396 irreducible k-points) on 4 vCPUs (AMD EPYC), summing to 44 s.", "Together these used 15 vCPU-minutes."]}}